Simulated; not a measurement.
{"formula": "K5AgO2S", "space_group": "P4/mmm", "property": "point defect", "of": {"defect": "O vacancy"}, "method": {"name": "HSE06 supercell at one k-point, with the atoms held where r²SCAN+rVV10 left them after a search in PBEsol, and corrected for its size", "program": "VASP 6.6.1, with our DFT code for the band gap and the permittivities, and pydefect 0.10.1 for the correction", "known_error": "Seven anion vacancies' levels were 0.5 eV from measured ones on average."}, "notes": ["Charges from +2 to 0 were calculated, in a supercell of 54 atoms whose images lie 11.6 Å apart. There, at one mean-value k-point, away from Γ, VASP relaxed four defect structures with PBEsol, and then, with r²SCAN+rVV10, the best at each charge that the defect held. A relaxation stops, often at its first step in the second functional, once it is predicted to gain under 4 meV more in the first or 8 meV in the second, and that gain is counted. One that runs out of steps may have up to 50 meV left. The size correction (after Kumagai and Oba) uses a static permittivity of 7.2 to 8.4 by axis.", "The remaining notes are on the crystal's structure and ground state.", "r²SCAN+rVV10 puts Cu's and Ag's filled d levels too high, so such a compound's gap is typically 0.6 to 1.1 eV too narrow, and can close."], "caution": "Some of these results are doubtful; see the notes after them.", "structure": {"cell": {"a": 5.166, "c": 9.114}, "sites": [["K", "1a", 0, 0, 0], ["K", "4i", 0, 0.5, 0.2394], ["Ag", "1b", 0, 0, 0.5], ["O", "2g", 0, 0, 0.2803], ["S", "1c", 0.5, 0.5, 0]], "relaxed_in": "r²SCAN+rVV10", "starting_structure": "a calculated one from the Open Quantum Materials Database"}, "values": {"host_band_gap_eV": 2.93, "stable_charges": [1, 0], "further_charges_may_be_stable": true, "transition_levels": [{"charges": "+1/0", "above_valence_band_eV": 1.34, "below_conduction_band_eV": 1.59}]}, "ground_state": {"method": "r²SCAN+rVV10", "program": "our DFT code", "energy_above_hull_meV_per_atom": 33, "magnetic_order": "none"}, "notes_on_the_results": {"notes": ["VASP then ran HSE06 on three of the defect's structures and on the perfect cell, with the atoms held. Those are the states that were stable in r²SCAN or might become so, and the hybrid hasn't tested any other charge. The valence-band top is the perfect cell's highest level, moved by r²SCAN's step from its k-point to the true top, and the gap of 2.9 eV is HSE06's by our DFT code.", "As the Fermi level rises through the gap, the defect's charge goes from +1 to 0. (+1/0) lies 1.34 eV above the valence-band top and 1.59 eV below the conduction-band bottom. No negative state was found to be stable in the gap.", "Counting from the valence-band top, the study from r²SCAN+rVV10's energies, in the same gap, has (+1/0) at 1.30 eV.", "At a charge of +1, with one unpaired electron and 61% of the atoms' spin on one O and one Ag, its nearest Ag (at first 2.00 Å away) moves about 0.15 Å inwards. At a charge of 0, its nearest Ag (at first 2.00 Å away) moves about 0.15 Å inwards.", "No run was made at a negative charge, since the search stops where PBEsol shows no level of the defect's own for more electrons, so such a state isn't ruled out.", "HSE06 often makes so wide a gap too narrow, by a few tenths of an eV or, in the widest, by over 2 eV, so levels may lie further from one edge or both than is given, and one just inside the true gap may be missed."]}, "run_times": {"this_property": ["Our DFT code, r²SCAN single point, 2 runs (9 atoms): 5 s (75 k-points) and 7 s (150 k-points) on 4 vCPUs.", "Our DFT code, r²SCAN single point with band energies, 3 runs (9 atoms): from 5 s (75 k-points, bands at 22 k-points) to 15 s (75 k-points, bands at 45 k-points) on 4 vCPUs (Intel Xeon), summing to 34 s.", "Our DFT code, HSE06 single point with band energies (9 atoms, 75 k-points, bands at 3 k-points): 51 s on 16 vCPUs (Intel Xeon).", "Our DFT code, r²SCAN DFPT Γ-point phonons, permittivity and Born charges with their ground state (9 atoms, 64 k-points, further k-points of its own for the field's response): 59 s on 4 vCPUs (Intel Xeon Platinum 8488C).", "pydefect, finite-size charge corrections, 7 runs: 2 to 3 s each on 4 vCPUs, summing to 16 s.", "Its runs, timed or not, include those on the perfect crystal, and the semilocal search for the defect's structures."]}}